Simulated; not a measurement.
{"formula": "CuNb3O8", "space_group": "P2_1/c", "property": "an insulator's quasiparticle gap, as photoemission measures it", "method": {"name": "G₀W₀, starting from the crystal as relaxed in r²SCAN", "program": "dft", "settings": {"start": "r²SCAN"}, "as_run": ["G₀W₀ from r²SCAN, by the DFT code, on the structure that r²SCAN relaxed in the DFT code, with the screening's full dependence on frequency and without spin–orbit coupling or phonons."], "by_quantity": ["band gap, least direct gap: G₀W₀ from r²SCAN"], "in_general": "One step of many-body perturbation theory corrects a starting functional's band edges for screened exchange and correlation. Excitons, phonons and spin–orbit coupling, which usually lower absorption edges, are left out. Started from r²SCAN it averaged 0.1 eV above 24 simple solids' measured gaps, and started from HSE06 0.3, scattering by 0.2. Those tests extrapolated the basis, where this calculation takes the DFT code's correction for it, and their errors needn't hold where compact d or f levels form a band edge. The DFT code calculates the quasiparticle levels. Our own scripts extrapolate them in k-points, apply the DFT code's correction for the incomplete basis, interpolate the corrections onto the crystal's denser bands, and for heavy atoms may estimate spin–orbit coupling from its effect in r²SCAN."}, "notes": ["G₀W₀ from r²SCAN, by the DFT code, on the structure that r²SCAN relaxed in the DFT code, with the screening's full dependence on frequency and without spin–orbit coupling or phonons."], "caution": "Some of these results are doubtful; see the notes after them.", "structure": {"cell": {"a": 7.523, "b": 5.047, "c": 15.314, "beta": 107.35}, "sites": [["Cu", "4e", 0.2409, 0.244, 0.0801], ["Nb", "4e", 0.0164, 0.7448, 0.1645], ["Nb", "4e", 0.2478, 0.7494, 0.4242], ["Nb", "4e", 0.4911, 0.2378, 0.3324], ["O", "4e", 0.0032, 0.0692, 0.0987], ["O", "4e", 0.0849, 0.581, 0.7844], ["O", "4e", 0.1475, 0.0734, 0.4527], ["O", "4e", 0.2349, 0.6025, 0.1549], ["O", "4e", 0.2782, 0.0781, 0.8452], ["O", "4e", 0.3507, 0.6028, 0.5387], ["O", "4e", 0.416, 0.0724, 0.2182], ["O", "4e", 0.4585, 0.5737, 0.8995]], "relaxed_in": "r²SCAN", "starting_structure": "a calculated one from the Materials Project"}, "values": {"band_gap_by_G₀W₀_from_r²SCAN_in_eV": 1.24, "least_direct_gap_by_G₀W₀_from_r²SCAN_in_eV": 1.29, "excess_of_the_least_direct_gap_over_the_band_gap_by_G₀W₀_from_r²SCAN_in_eV": 0.05}, "notes_on_the_results": {"notes": ["Band gap by G₀W₀: 1.24 eV, indirect, from the zone-boundary point k = (0.5, 0.5, −0.5) to a point near k = (0, 0.25, 0). The least direct gap is 1.29 eV, at a point near k = (0, 0.36, 0). Other k-points, in another valley or along a flat band, lie so near an edge in energy that whether the gap is direct is too close to tell. Taken at face value, the valence band is 0.01 eV lower at a point near k = (0.29, 0.35, −0.58) than at the zone-boundary point k = (0.5, 0.5, −0.5), and the conduction band is 0.02 eV higher at Γ than at a point near k = (0, 0.25, 0). Here k is in the reciprocal axes of the conventional cell.", "In r²SCAN, G₀W₀'s two edge states lie 0.85 eV apart. The quasiparticles' weights Z are 0.54 at the top and 0.72 at the bottom.", "Convergence: 12 k-points, with the screening and the empty bands cut off at 100 eV, give an unconverged 1.21 eV between the final edge states. Extrapolating the mesh, from 6 and 12 points, changes that by 0.00 eV. The DFT code's own correction for the incomplete basis, taken from two further runs on that finer mesh, one without it and one with it and with the program's own choice of bands and screening cutoff, changes those states' separation by +0.03 eV. An edge lies between the mesh's points, where the correction is interpolated. The numerical error is about ±0.25 eV, mostly from the basis. That error's share from the basis isn't measured for this crystal, but is taken as 40% of the correction, and at least 0.25 eV.", "A quasiparticle's weight is so low that the one-step correction is unreliable. The compact d levels of Cu converge very slowly with the basis in GW, so where they form a band edge, the gap rests on the DFT code's correction for that basis, and may be off by a few tenths of an eV. Spin–orbit coupling changes r²SCAN's gap by under 0.02 eV."], "on_the_method": {"caveats": ["A quasiparticle's weight is so low that the one-step correction is unreliable. The compact d levels of Cu converge very slowly with the basis in GW, so where they form a band edge, the gap rests on the DFT code's correction for that basis, and may be off by a few tenths of an eV.", "An edge lies between the mesh's points, where the correction is interpolated. The numerical error is about ±0.25 eV, mostly from the basis. That error's share from the basis isn't measured for this crystal, but is taken as 40% of the correction, and at least 0.25 eV."], "uncertainty_of_the_calculation": {"band gap": "0.25 eV"}}}, "run_times": {"this_calculation": ["G₀W₀@r²SCAN quasiparticle energies with their ground state (48 atoms, 6 k-points, 1,472 bands, 100 eV screening cutoff): 34 s on 16 vCPUs (AMD EPYC).", "G₀W₀@r²SCAN quasiparticle energies with their ground state (48 atoms, 12 k-points, 1,472 bands, 100 eV screening cutoff): 1.7 min on 60 vCPUs (AMD EPYC).", "G₀W₀@r²SCAN quasiparticle energies without the basis correction, with their ground state (48 atoms, 12 k-points, 1,472 bands, 100 eV screening cutoff): 73 s on 16 vCPUs (Intel Xeon).", "G₀W₀@r²SCAN quasiparticle energies with the basis correction, with their ground state (48 atoms, 12 k-points, 977 bands, 100 eV screening cutoff): 88 s on 16 vCPUs (Intel Xeon).", "r²SCAN single point with band energies, 2 runs (48 atoms, 48 k-points): 12 s (bands at 2 k-points) and 24 s (bands at 6 k-points) on 16 vCPUs.", "r²SCAN+SOC single point with band energies (48 atoms, 36 k-points, with a search for the band edges over many further k-points): 58 s on 16 vCPUs (AMD EPYC).", "Together these used 3.0 vCPU-hours."]}}